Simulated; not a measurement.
{"formula": "Rb2AgBr3", "space_group": "Pnma", "property": "dielectric response", "method": {"name": "r²SCAN perturbation theory for the field, and r²SCAN+rVV10 finite displacements for the vibrations, at 0 K", "program": "dft", "known_error": "In our tests against measurements, in r²SCAN, electronic permittivities under 5, in transition metals' compounds, were typically 10% off (4 crystals), and static ones under 20 were 4% off (85, mostly measured at room temperature)."}, "notes": ["The indices and the reflectance, at normal incidence, hold well below the gap and above the vibrations, and the polarisability is by Clausius and Mossotti's relation. A single permittivity is a mean over directions, and the single index and the reflectance follow from the mean electronic permittivity. The principal indices are listed lowest first, and the birefringence is their spread.", "Tensors have x along a and y in the plane of a and b, and a Born tensor is that of the atom at its site's listed position, with a row for each direction of the field. An element's sites are numbered in the structure's order.", "The listed frequencies are harmonic, at Γ and transverse, with each degenerate set given once. Stability away from Γ wasn't calculated.", "The remaining notes are on the crystal's structure and ground state.", "r²SCAN+rVV10 puts Cu's and Ag's filled d levels too high, so such a compound's gap is typically 1 to 2 eV too narrow, and can close."], "values": {"static_permittivity": 5.41, "electronic_permittivity": 2.98, "ionic_permittivity": 2.42, "refractive_index": 1.73, "principal_refractive_indices": [1.714, 1.715, 1.751], "birefringence": 0.037, "reflectance_below_the_gap": 0.071, "electronic_polarisability_Å3_per_formula_unit": 19.3, "static_permittivity_tensor": [[5.28, 0, 0], [0, 5.52, 0], [0, 0, 5.42]], "electronic_permittivity_tensor": [[2.94, 0, 0], [0, 3.07, 0], [0, 0, 2.94]], "born_charges_e": [{"site": "Rb1", "mean": 1.16, "tensor": [[1.16, 0, -0.14], [0, 1.26, 0], [-0.18, 0, 1.06]]}, {"site": "Rb2", "mean": 1.23, "tensor": [[1.28, 0, -0.03], [0, 1.07, 0], [-0.02, 0, 1.36]]}, {"site": "Ag", "mean": 1.09, "tensor": [[0.99, 0, 0], [0, 1.28, 0], [-0.02, 0, 1.01]]}, {"site": "Br1", "mean": -1.19, "tensor": [[-1.02, 0, -0.12], [0, -1.61, 0], [-0.07, 0, -0.94]]}, {"site": "Br2", "mean": -1.14, "tensor": [[-1.06, 0, -0.04], [0, -1.0, 0], [-0.08, 0, -1.35]]}, {"site": "Br3", "mean": -1.15, "tensor": [[-1.33, 0, 0.1], [0, -1.0, 0], [0.12, 0, -1.13]]}], "infrared_active_frequencies_cm-1": [23, 36, 38, 43, 48, 53, 54, 56, 57, 69, 73, 81, 83, 85, 85, 93, 99, 100, 103, 106, 108, 117, 127, 130, 131, 140, 141], "permittivity_that_each_adds": [0.0, 0.0, 0.08, 0.0, 0.0, 0.01, 0.03, 0.04, 0.0, 0.0, 0.2, 0.02, 0.27, 0.0, 0.05, 0.15, 0.51, 0.35, 0.28, 0.0, 0.01, 0.07, 0.04, 0.18, 0.05, 0.05, 0.03], "other_optical_frequencies_cm-1": [22, 23, 26, 32, 32, 35, 37, 37, 40, 45, 46, 47, 49, 51, 62, 66, 69, 70, 70, 75, 75, 78, 81, 84, 86, 88, 90, 90, 98, 98, 99, 102, 105, 107, 107, 130, 130, 131, 132, 141, 144, 149], "highest_polar_longitudinal_frequency_cm-1": 150}, "structure": {"cell": {"a": 9.474, "b": 4.627, "c": 18.512}, "sites": [["Rb", "4c", 0.073, 0.25, 0.2116], ["Rb", "4c", 0.248, 0.25, 0.9591], ["Ag", "4c", 0.1281, 0.25, 0.6348], ["Br", "4c", 0.0036, 0.25, 0.4009], ["Br", "4c", 0.1936, 0.25, 0.7767], ["Br", "4c", 0.3846, 0.25, 0.5722]], "relaxed_in": "r²SCAN+rVV10", "starting_structure": "a calculated one from the Materials Project"}, "ground_state": {"method": "r²SCAN+rVV10", "program": "dft", "energy_above_hull_meV_per_atom": 0, "magnetic_order": "none"}, "notes_on_the_results": {"notes": ["Of the 2.42 that the ions add to the mean permittivity, 0.51 comes from the vibration at 99 cm⁻¹ (kinetic energy 57% Rb and 43% Br), 0.35 from that at 100 cm⁻¹ (53% Br and 40% Rb) and 0.28 from that at 103 cm⁻¹ (55% Br and 43% Rb). The lowest vibration that adds 0.1 or more is at 73 cm⁻¹ (60% Rb, 28% Br and 13% Ag), and adds 0.20. The polar vibrations' mean frequency, weighted by what each adds and taken over inverse squares, is 93 cm⁻¹. That leaves out those under 54 cm⁻¹, which together add only 0.09.", "The lowest optical vibration's kinetic energy is 38% Br, 37% Ag and 25% Rb, and the highest one's 70% Br and 23% Ag.", "The structure's symmetry forbids piezoelectricity."]}, "run_times": {"this_property": ["r²SCAN+rVV10 finite-difference Γ-point phonons with their ground state (24 atoms, 12 k-points): 2.0 min on 16 vCPUs (AMD EPYC).", "r²SCAN DFPT permittivity and Born charges with their ground state (24 atoms, 12 k-points, further k-points of its own for the field's response): 34 s on 16 vCPUs (AMD EPYC).", "Together these used 41 vCPU-minutes."]}}